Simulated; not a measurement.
{"formula": "Gd3SbO7", "space_group": "Cmcm", "property": "Bader charges", "method": {"name": "r²SCAN, with Bader's analysis of the density", "program": "our DFT code", "known_error": "In our tests on over 100 crystals, our DFT code's and VASP's mean charges of an element differed by 0.01 e in the median, and by about 0.3 e at most, in perchlorates, where our DFT code's match a calculation with all the electrons."}, "notes": ["Sites are numbered by element in the order of the structure's list, and are given only where an element's atoms differ by 0.05 e or more.", "A Bader charge is not an oxidation state: in a salt it's usually smaller, and in an alloy it also counts how the atoms share the space.", "Our own script averages the atoms' charges, and gives any maximum of the density on a bond between two like atoms of a non-metal or metalloid to those atoms.", "The values leave out spin–orbit coupling.", "The remaining notes are on the crystal's structure and ground state.", "The gap in r²SCAN is typically 20 to 30% too narrow, by our tests.", "r²SCAN can choose the wrong magnetic order, or give one to a crystal that really has none."], "caution": "The crystal's structure or ground state is in some doubt; see the notes after the results.", "values": {"mean_charges_e": {"Gd": 2.18, "Sb": 3.07, "O": -1.37}, "charges_of_unlike_sites_e": {"O1": -1.39, "O2": -1.36, "O3": -1.41, "O4": -1.36}, "mean_basin_volumes_Å3": {"Gd": 14.5, "Sb": 9.0, "O": 14.0}}, "structure": {"cell": {"a": 7.505, "b": 10.64, "c": 7.556}, "sites": [["Gd", "4a", 0, 0, 0], ["Gd", "8g", 0.2343, 0.2659, 0.25], ["Sb", "4b", 0, 0.5, 0], ["O", "4c", 0, 0.1364, 0.25], ["O", "4c", 0, 0.4351, 0.25], ["O", "4c", 0, 0.8706, 0.25], ["O", "16h", 0.1939, 0.3765, 0.5296]], "relaxed_in": "r²SCAN", "starting_structure": "a calculated one from the Materials Project"}, "ground_state": {"method": "r²SCAN", "program": "our DFT code", "energy_above_hull_meV_per_atom": 0, "magnetic_order": "antiferromagnetic", "kind_of_order_is_decided_in_this_method": false}, "notes_on_the_results": {"notes": ["The remaining notes are on the crystal's structure and ground state.", "The magnetic order is undecided, since the lowest states are too close to rank with confidence."]}, "run_times": {"this_property": ["Our DFT code, r²SCAN single point with Bader charges (22 atoms, 128 k-points, spin-polarised): 1.9 min on 16 vCPUs (AMD EPYC)."]}}